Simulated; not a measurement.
{"formula": "Mn4(C2O4)(PO4)2·2H2O", "space_group": "P2_1/c", "property": "effective masses", "method": {"name": "r²SCAN+U+rVV10 without spin–orbit coupling or phonons, as the bare bands' conductivity masses, averaged over each edge's carriers at 300 K", "program": "The DFT code and BoltzTraP2 26.3.1"}, "notes": ["A carrier's mass is the harmonic mean over directions.", "The distance to the next band is the least at one k-point, among the states within 0.1 eV of the edge.", "The moments are held in their order, which a real crystal may have lost at 300 K. Another order, even of nearly the same energy, can halve or double a heavy mass.", "Values are capped at 50 mₑ. A heavier mass is only rough, and the interpolation's noise can make it far too light.", "These masses can depend strongly on the U, and with the same U two codes differed by a quarter in one of our tests. Real carriers in such a crystal may hop as small polarons, which are left out.", "Coordinates of k are in the reciprocal axes of the conventional cell.", "The remaining notes are on the crystal's structure and ground state.", "In our tests on oxides of divalent Mn or Ni, the gap in r²SCAN with a U was mostly too narrow, by up to 1.8 eV.", "r²SCAN+U+rVV10 can choose the wrong magnetic order, or give one to a crystal that really has none."], "caution": "Some of these results are doubtful; see the notes after them.", "structure": {"cell": {"a": 10.164, "b": 6.499, "c": 10.058, "beta": 116.35}, "sites": [["Mn", "4e", 0.1154, 0.1473, 0.4726], ["Mn", "4e", 0.2357, 0.522, 0.7319], ["H", "4e", 0.2589, 0.0288, 0.7706], ["H", "4e", 0.3754, 0.1187, 0.7233], ["C", "4e", 0.4585, 0.0459, 0.5417], ["P", "4e", 0.1038, 0.6515, 0.3946], ["O", "4e", 0.0436, 0.0967, 0.2383], ["O", "4e", 0.0794, 0.673, 0.9857], ["O", "4e", 0.1595, 0.0341, 0.0026], ["O", "4e", 0.216, 0.7034, 0.3371], ["O", "4e", 0.2774, 0.1435, 0.7164], ["O", "4e", 0.3276, 0.0946, 0.4626], ["O", "4e", 0.473, 0.5645, 0.8199]], "relaxed_in": "r²SCAN+U+rVV10 (U = 1.7 eV on Mn)", "starting_structure": "a measured one from the Crystallography Open Database"}, "values": {"electron_mass_mₑ": "over 50", "electron_masses_by_direction_mₑ": {"along c": 31, "along b": "over 50", "normal to the bc plane": "over 50"}, "electron_density_of_states_mass_mₑ": 21, "effective_density_of_conduction_states_at_300_K_per_cm3": 2.5e+21, "conduction_bottom_at": "Γ", "distance_to_the_next_conduction_band_of_its_spin_eV": 0.0, "hole_mass_mₑ": 3.0, "hole_masses_by_direction_mₑ": {"along b": 1.0, "at 3° from c": "over 50", "at 3° from the normal to the bc plane": "over 50"}, "hole_density_of_states_mass_mₑ": 9.1, "effective_density_of_valence_states_at_300_K_per_cm3": 6.9e+20, "valence_top_at": "zone-boundary point k = (0, 0.5, 0)", "distance_to_the_next_valence_band_of_its_spin_eV": 0.0}, "ground_state": {"method": "r²SCAN+U+rVV10", "program": "dft", "energy_above_hull_meV_per_atom": 39, "magnetic_order": "antiferromagnetic"}, "notes_on_the_results": {"notes": ["Electrons, whose edge lies at Γ: 30.7 mₑ along c, 65 along b and 2600 normal to the bc plane, with a harmonic mean of 62. Their density-of-states mass, with all bands and valleys, is 21.3 mₑ. At the edge's own wavevector, the next band of its spin lies 0.08 eV higher. Among the states within 0.1 eV of the edge, that vertical distance falls to zero.", "Holes, whose edge lies at the zone-boundary point k = (0, 0.5, 0): 1.00 mₑ along b, 100 at 3° from c and 660 at 3° from the normal to the bc plane, with a harmonic mean of 2.97. Their density-of-states mass, with all bands and valleys, is 9.15 mₑ. At the edge's own wavevector, the next band of its spin lies 0.02 eV lower. Among the states within 0.1 eV of the edge, that vertical distance falls to zero.", "A check of the slopes at some points suggests that the interpolation makes the electrons about 10% too heavy."], "on_the_method": {"known_error": "We have no test on magnets or on bands as narrow as its electrons', whose masses depend strongly on the functional and the U, and whose real carriers often hop as small polarons."}}, "run_times": {"this_property": ["r²SCAN+U+rVV10 single point with band energies, 6 runs (52 atoms, 72 k-points, spin-polarised): from 73 s (bands at 1 k-point) to 11 min (bands at 320 k-points) on 16 vCPUs (AMD EPYC), summing to 36 min.", "BoltzTraP2, band interpolation and Boltzmann transport (52 atoms, 12 bands, 458 irreducible k-points): 7 s on 4 vCPUs (AMD EPYC).", "Together these used 9.6 vCPU-hours."]}}